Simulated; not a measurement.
{"formula": "C12H16AuNS", "space_group": "P-1", "property": "Bader charges", "method": {"name": "r²SCAN+rVV10, with Bader's analysis of the density", "program": "our DFT code", "known_error": "In our tests on over 100 crystals, our DFT code's and VASP's mean charges of an element differed by 0.01 e in the median, and by about 0.3 e at most, in perchlorates, where our DFT code's match a calculation with all the electrons."}, "notes": ["Sites are numbered by element in the order of the structure's list, and are given only where an element's atoms differ by 0.05 e or more.", "A Bader charge is not an oxidation state: in a salt it's usually smaller, and in an alloy it also counts how the atoms share the space.", "Our own script averages the atoms' charges, and gives any maximum of the density on a bond between two like atoms of a non-metal or metalloid to those atoms.", "The values leave out spin–orbit coupling.", "The remaining notes are on the crystal's structure and ground state.", "In a crystal of molecules, the gap in r²SCAN+rVV10 was typically 35 to 45% narrower than by G₀W₀ in our tests."], "structure": {"cell": {"a": 5.335, "b": 7.363, "c": 16.533, "alpha": 88.42, "beta": 80.31, "gamma": 68.59}, "sites": [["N", "2i", 0.2365, 0.1731, 0.0618], ["H", "2i", 0.038, 0.1637, 0.7817], ["H", "2i", 0.0035, 0.2569, 0.3679], ["H", "2i", 0.0373, 0.1898, 0.2177], ["H", "2i", 0.1053, 0.8414, 0.4662], ["H", "2i", 0.1231, 0.4493, 0.3464], ["H", "2i", 0.1452, 0.3889, 0.1963], ["H", "2i", 0.2068, 0.058, 0.6363], ["H", "2i", 0.1972, 0.3354, 0.4844], ["H", "2i", 0.2391, 0.4737, 0.7248], ["H", "2i", 0.3806, 0.0932, 0.4464], ["H", "2i", 0.4378, 0.0247, 0.2868], ["H", "2i", 0.4766, -0.0303, 0.1303], ["H", "2i", 0.408, 0.3698, 0.5798], ["H", "2i", 0.4351, 0.8203, 0.8923], ["H", "2i", 0.5181, 0.2771, 0.4203], ["H", "2i", 0.4481, 0.7793, 0.7355], ["Au", "2i", 0.1913, 0.692, 0.0549], ["C", "2i", 0.0062, 0.8517, 0.3446], ["C", "2i", 0.0794, 0.224, 0.0175], ["C", "2i", 0.1009, 0.7923, 0.2624], ["C", "2i", 0.1806, 0.7951, 0.4021], ["C", "2i", 0.1889, 0.2923, 0.3562], ["C", "2i", 0.2168, 0.2316, 0.2055], ["C", "2i", 0.3296, 0.2466, 0.431], ["C", "2i", 0.369, 0.1824, 0.2778], ["C", "2i", 0.375, 0.6743, 0.2362], ["C", "2i", 0.395, 0.1289, 0.1257], ["C", "2i", 0.4526, 0.6768, 0.3765], ["C", "2i", 0.4514, 0.3828, 0.7053], ["S", "2i", 0.4743, 0.4079, 0.8661]], "relaxed_in": "r²SCAN+rVV10", "starting_structure": "a measured one from the Crystallography Open Database"}, "values": {"mean_charges_e": {"N": -1.5, "H": 0.03, "Au": 0.24, "C": 0.09, "S": -0.24}, "charges_of_unlike_sites_e": {"H1": 0.05, "H2": -0.02, "H3": 0.01, "H4": 0.04, "H5": 0.01, "H6": 0.02, "H7": 0.05, "H8": 0.0, "H9": 0.06, "H10": 0.0, "H11": 0.01, "H12": 0.1, "H13": 0.05, "H14": 0.08, "H15": 0.0, "H16": -0.01, "C1": -0.05, "C2": 0.98, "C3": -0.03, "C4": -0.04, "C5": 0.04, "C6": 0.03, "C7": -0.02, "C8": 0.02, "C9": -0.18, "C10": 0.37, "C11": -0.04, "C12": -0.03}, "mean_basin_volumes_Å3": {"N": 16.4, "H": 6.6, "Au": 30.0, "C": 9.8, "S": 25.9}}, "ground_state": {"method": "r²SCAN+rVV10", "program": "our DFT code", "energy_above_hull_meV_per_atom": 153, "magnetic_order": "none"}, "notes_on_the_results": {"notes": ["The remaining notes are on the crystal's structure and ground state.", "Its volume ends 8% smaller than in the measured structure from which it began. The calculation leaves out thermal and zero-point expansion."]}, "run_times": {"this_property": ["Our DFT code, r²SCAN+rVV10 single point with Bader charges (62 atoms, 80 k-points): 55 s on 16 vCPUs (Intel Xeon)."]}}